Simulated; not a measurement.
{"formula": "Sc", "space_group": "Fm-3m", "property": "relaxed structure and formation energy", "method": {"name": "r²SCAN", "program": "dft", "known_error": "On elements in our tests, it missed measured volumes by 1.5% on average. Its competing phases and elements may have used any of our builds. Put on one zero, their energies agreed within 0.13 meV per atom in nine of ten, but about one magnetic run in fifty ended in another state."}, "notes": ["A learned potential took the relaxation's first steps, and DFT finished it. No distortion of lower symmetry was looked for, except any that an order of spins or orbitals brings, so the crystal may be unstable against one.", "The hull is built from a list of measured and predicted phases of these elements, in the same method. Most of those were relaxed by a learned potential and then loosely by DFT, which in a few left the potential's cell as it was.", "In our tests the cohesive energies of 22 transition metals missed by 0.4 eV per atom on average, and a compound carries its elements' errors in proportion.", "The states at the Fermi level are averaged over about 0.1 eV.", "A real form can lie above another if it is made at high pressure or temperature. DFT can also misrank two forms, as r²SCAN puts rutile above anatase, and hcp Co above bcc.", "r²SCAN can give a metal moments that are too large, or that the real one lacks, and can choose the wrong order."], "values": {"formation_energy_eV_per_atom": 0.07, "energy_above_hull_meV_per_atom": 70, "cohesive_energy_eV_per_atom": 3.96, "band_gap_eV": 0.0, "states_at_fermi_level_per_eV_per_atom": 0.97, "unenhanced_sommerfeld_coefficient_mJ_per_K2_per_mol_of_atoms": 2.28, "density_g_per_cm3": 2.93, "volume_Å3_per_atom": 25.52, "magnetic_order": "ferromagnetic", "kind_of_order_is_decided_in_this_method": true, "net_moment_μB_per_formula_unit": 0.92, "dimensions_of_bonding": 3, "is_polar": false, "nearest_neighbours_Å": {"Sc–Sc": 3.3}, "neighbours": {"Sc": "12 Sc at 3.30 Å [cuboctahedron]"}}, "measured": ["Measured on Sc (P63/mmc): Sommerfeld coefficient 10.7 mJ/(K²·mol of atoms) (low-temperature calorimetry).", "Measured on Sc (α, hcp, P63/mmc): Sommerfeld coefficient 10.334 mJ/(K²·mol of atoms).", "Measured on Sc (P63/mmc): band gap 0 eV (a metal, no gap).", "Measured on Sc (P63/mmc): cohesive energy 3.9 eV per atom (0 K).", "Measured on Sc (P63/mmc): cohesive energy 91 kcal/mol, or 3.95 eV per atom (heat of atomisation).", "Measured on Sc (P63/mmc): cohesive energy 377.8 kJ/mol (enthalpy of atomisation).", "Measured on Sc (hexagonal, P63/mmc): density 2.989 g/cm³.", "Measured on Sc (hcp, P63/mmc): density 2.985 g/cm³.", "Measured on Sc (α, P63/mmc): density 2.99 g/cm³ (293 K).", "Measured: volume 23.41 Å³/atom (diffraction)."], "structure": {"cell": {"a": 4.673}, "sites": [["Sc", "4a", 0, 0, 0]], "relaxed_in": "r²SCAN", "before_relaxation": {"source": "a calculated one from the Alexandria database", "space_group": "Fm-3m", "cell": {"a": 4.61}, "sites": [["Sc", "4a", 0, 0, 0]]}}, "notes_on_the_results": {"notes": ["The formation energy is relative to hcp Sc (ferromagnetic in r²SCAN, unlike the real metal; the moments lower that metal by about 40 meV per Sc atom).", "Another structure of this formula, a measured one (COD 9011704) in space group P6_3/mmc, lies 70 meV per atom below the crystal. That structure has a formation energy of 0.000 eV per atom and 25.0 Å³ per atom, and is listed with 2 atoms in its primitive cell. On its own mesh of k-points, that structure's gap is zero in r²SCAN.", "The relaxed crystal is itself among the listed phases, one from the Materials Project, and the Materials Project or the COD lists a sample in its space group."]}, "run_times": {"relaxation_and_ground_state": ["The learned potential PET-MAD, first guess at the structure, which DFT may not use (1 atom): 13 s on 4 vCPUs (Intel Xeon).", "r²SCAN single point, 10 runs: from 3 s (1 atom, 13×13×13 k-mesh, light settings) to 26 s (4 atoms, 1,024 k-points, spin-polarised, light settings) on 4 vCPUs (Intel Xeon), summing to 81 s.", "r²SCAN relaxation, 5 runs: from 7 s (1 atom, 15×15×15 k-mesh, 5 steps) to 29 s (4 atoms, 432 k-points, spin-polarised, 5 steps) on 4 vCPUs (Intel Xeon), summing to 63 s.", "r²SCAN relaxation (4 atoms, 2,000 k-points, spin-polarised, 5 steps): 19 s on 16 vCPUs (AMD EPYC).", "r²SCAN single point with band energies, 2 runs (1 atom, 20×20×20 k-mesh, spin-polarised): 8 s (bands at 256 k-points) and 11 s (bands at 25 k-points) on 4 vCPUs (Intel Xeon).", "Together these used 17 vCPU-minutes."]}}